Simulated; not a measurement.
{"formula": "SrRhO3", "space_group": "Pnma", "property": "band gap", "method": {"name": "HSE06, without phonons or spin–orbit coupling", "program": "dft", "known_error": "In our one test on a magnet of a 4d or 5d metal HSE06's gap was about 2 eV wider than the measured one, and in 44 magnetic insulators of 3d metals it missed by 0.7 eV on average."}, "notes": ["The least direct gap is taken within one spin.", "HSE06's band edges were sought on its k-mesh, at points where the ground state's bands lie at or near their edges, and where its own levels pointed to a narrower gap. So a place that symmetry doesn't fix is usually taken from those bands, and is only rough.", "An atomic sphere holds only a third to three quarters of a 4d or 5d ion's spin.", "Coordinates of k are in the reciprocal axes of the conventional cell.", "The remaining notes are on the crystal's structure and ground state.", "Without a U, r²SCAN can turn an insulating oxide or halide with moments into a metal.", "r²SCAN can give a metal moments that are too large, or that the real one lacks, and can choose the wrong order."], "caution": "Some of these results are doubtful; see the notes after them.", "structure": {"cell": {"a": 5.564, "b": 7.85, "c": 5.554}, "sites": [["Sr", "4c", 0.0358, 0.25, 0.4942], ["Rh", "4a", 0, 0, 0], ["O", "4c", 0.489, 0.25, 0.5697], ["O", "8d", 0.2095, 0.5358, 0.7094]], "relaxed_in": "r²SCAN", "starting_structure": "a calculated one from the Materials Project"}, "values": {"band_gap_eV": 0.37, "gap_type": "indirect", "valence_top_at": "near k = (0.13, 0.25, 0.12)", "conduction_bottom_at": "near k = (0.33, 0, 0)", "least_direct_gap_eV": 0.49, "least_direct_gap_at": "near k = (0.25, 0.03, 0.15)", "sizes_of_the_largest_moments_within_atomic_spheres_μB": {"Rh": 0.53, "O": 0.12}}, "ground_state": {"method": "r²SCAN", "program": "dft", "energy_above_hull_meV_per_atom": 19, "band_gap_eV": 0.0, "magnetic_order": "ferromagnetic"}, "notes_on_the_results": {"notes": ["Both edges belong to the minority spin.", "HSE06 can hold up moments and open a false gap in a compound of a 4d or 5d metal that is really a metal, as many ruthenates and molybdates are.", "The remaining notes are on the crystal's structure and ground state.", "The crystal lies 19 meV per atom above another structure of this formula, one built by analogy with a form of CaRhO₃, in space group Cmcm.", "The ground state leaves out spin–orbit coupling, which is strong on Rh, and can change or remove the moments, and with them the order and any gap."]}, "run_times": {"this_property": ["HSE06 single point with band energies, 6 runs (20 atoms, 64 k-points, spin-polarised): from 98 s to 3.0 min (both of those: bands at 10 k-points) on 16 vCPUs (AMD EPYC), summing to 14 min.", "PBEsol+U single point, 6 runs (20 atoms, 18 k-points, spin-polarised): 5 to 18 s each on 4 vCPUs, summing to 71 s.", "PBEsol+U search for the lowest filling of the orbitals (20 atoms, 18 k-points, spin-polarised, light settings): 2.2 min on 4 vCPUs (Intel Xeon 6975P-C).", "Together these used 4.1 vCPU-hours."]}}